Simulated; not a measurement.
{"formula": "NbFe2B", "space_group": "Cmcm", "property": "magnetic ground state among collinear orders", "method": {"name": "r²SCAN", "program": "dft", "known_error": "On metals of V to Ni other than oxides and halides in our tests, it told rightly whether a magnet has a net moment or is an antiferromagnet in 82 of 96, made strong magnets' net moments 14% too large on average, and gave moments to 13 of 22 that have no magnetic order. Its competing phases and elements may have used any of our builds. Put on one zero, their energies agreed within 0.13 meV per atom in nine of ten, but about one magnetic run in fifty ended in another state."}, "notes": ["The moments are spins alone, and a site's is that within a sphere whose radius is about 0.4 of its atom's shortest bond.", "r²SCAN puts the magnetic metals Cr, Fe and Co too low in energy beside many of their compounds, so one that has been made can seem unstable, most of all where that element is among its competing phases.", "Plain r²SCAN's moments in the antiferromagnetic metals that we tested were about right where the measured ones are large, but 1 to 2 μB too high where those are about 2 μB or less. Plain r²SCAN also gives moments, small or large, to many metals that have no magnetic order."], "caution": "Some of these results are doubtful; see the notes after them.", "structure": {"cell": {"a": 3.097, "b": 8.785, "c": 6.589}, "sites": [["Nb", "4c", 0, 0.0541, 0.25], ["Fe", "8f", 0, 0.3478, 0.0543], ["B", "4c", 0, 0.7693, 0.25]], "relaxed_in": "r²SCAN", "starting_structure": "a calculated one from the Alexandria database"}, "values": {"magnetic_order": "antiferromagnetic", "kind_of_order_is_decided_in_this_method": true, "net_moment_μB_per_formula_unit": 0.0, "site_moments_μB": {"Nb": [0.1, -0.1], "Fe": [2.01, -2.01], "B": [0.12, -0.12]}, "list_of_orders": [{"order": "parallel spins", "energy_meV_per_magnetic_atom": 0}, {"order": "the ground state's order (spins opposed in none of the Fe–Fe pairs at 2.42 Å, none at 2.52 Å and all at 2.80 Å)", "energy_meV_per_magnetic_atom": 2.7}, {"order": "spins opposed in none of the Fe–Fe pairs at 2.42 Å, half at 2.52 Å and none at 2.80 Å", "energy_meV_per_magnetic_atom": 4.8}, {"order": "spins opposed in none of the Fe–Fe pairs at 2.42 Å, all at 2.52 Å and none at 2.80 Å", "energy_meV_per_magnetic_atom": 44}, {"order": "spins opposed in all of the Fe–Fe pairs at 2.42 Å, all at 2.52 Å and all at 2.80 Å", "energy_meV_per_magnetic_atom": 227}]}, "ground_state": {"method": "r²SCAN", "program": "dft", "energy_above_hull_meV_per_atom": 111}, "notes_on_the_results": {"notes": ["By their coarse meshes of k-points, the list's energies can be several meV off.", "Spins are parallel out to 2.58 Å, and opposed in all of the Fe–Fe pairs at 2.77 Å and in none at 3.10 Å. The spins form (010) layers 1.7 to 2.7 Å apart, two up and two down.", "This is the lowest state found from 21 collinear starts. The list's distances and energies, per Fe, are from rougher runs with fewer k-points, on the structure relaxed from parallel spins. With the two compared states relaxed and with the full k-points, this state lies 9.3 meV per Fe below parallel spins. The list leaves out further states, from +55 up.", "This order ends lower than in the list, after a relaxation that strains the crystal by up to 1.1% and shifts atoms by up to 0.07 Å."]}}